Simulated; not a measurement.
{"title": "Sb (second layer) + Ge (top layer) → Sb (top layer) + Ge (second layer), on Ge(001)-2×1", "sort": "direct exchange between the top two layers", "process": "epitaxy on Ge from the vapour, or its doping, pretreatment or contamination", "equation": "Sb (second layer) + Ge (top layer) → Sb (top layer) + Ge (second layer)", "surface": "Ge(001)-2×1: rows of dimers, eight to a cell. It is clean.", "series": [{"series": "direct exchange between the top two layers, as the dopant changes (crystal: Ge; face: (001)-2×1; cover: none)", "what_changes": "the dopant", "here": "Sb"}, {"series": "direct exchange between the top two layers, as the crystal changes (dopant: Sb; face: (001)-2×1; cover: none)", "what_changes": "the crystal", "here": "Ge"}], "method": {"slab": "The slab has 7 atomic layers, and was built at the bulk's r²SCAN+rVV10 lattice constants. Its lowest two layers are held, as is the underside's ending of H. The top's reconstruction and cover were chosen, and weren't tested against others. For this record DFT relaxed all but the 64 held atoms of the slab's 144 (Ge₁₁₁SbH₃₂), in a periodic cell of 16.00 by 16.00 Å at 90° (2.56 nm²) that is 22.5 Å high.", "dft": "Plane-wave PAW DFT in our DFT code, with a cutoff of 510 eV (around which the plane waves fade out), the single k-point (0.25, 0.25), Gaussian smearing of 0.02 eV and a dipole correction. Structures were converged on r²SCAN+rVV10's own forces, to 0.03 eV/Å unless a doubt says otherwise, by our optimiser, in which a learned potential only chooses the next point. Each energy is then a single point with a search for lower electronic states, magnetic ones included. The values in HSE06-D3(BJ), rev-vdW-DF2 and RPBE are such single points on r²SCAN+rVV10's structures, and not those methods' own minima or saddles. RPBE has no dispersion term, so can put a state that dispersion binds, as it does a large adsorbed molecule, far too high.", "search": "Paths were searched with the potential PET-MAD (PET-MAD-S 1.6, learned from r²SCAN without spin), with D3(BJ) added. It relaxed 32 chains of images to 2 given ends, and found 31 paths, repeats included. 3 of the lowest paths were then tried in DFT. The record gives one that runs downhill from the gas if there is one, and otherwise the lowest, preferring those without side reactions. Each saddle has a negative curvature in DFT, and was followed down on both sides. A lower path, or another reaction altogether, may exist.", "zero_point_terms": "They are harmonic, from the vibrations of 7 atoms at and around the reacting bonds, with all the others held. Each is for r²SCAN+rVV10's own states, and needn't suit a method whose value is between others.", "warnings": "The optimiser's points go through the program's interface for dynamics, which can warn of a trajectory's energy whenever the search jumps to an unrelated structure. A real change of electronic state at a given structure shows against its single point, and is then listed as a doubt."}, "known_errors": ["This sort of step hasn't been checked against measurements. Where 17 of our saddles' energies from the gas were set against experiments, mostly for small molecules on silicon and metals, r²SCAN+rVV10 was off by 0.38 eV on average (70% of their mean size), and too low in 16. On the same structures the error was 0.30 eV (55%) in rev-vdW-DF2, 0.28 eV (51%) in RPBE.", "In 94 random steps of this kind, a second search with two to four times the tries found a path more than 0.1 eV lower, or one with no barrier, in 6, where barriers averaged 1.0 eV. Six slower ones hadn't ended, and neither search can find a mechanism that wasn't among its routes.", "On our structures, mostly of non-metals, VASP's single points repeated 133 of r²SCAN+rVV10's barriers to 0.008 eV on average (1% of their mean size), and 159 reaction energies to 0.012 eV (1%). A finer k-mesh moved such values by under 0.01 eV on average (under 1%), and by 0.17 eV at most.", "Energies are electronic ones, extrapolated to no smearing, with no zero-point, thermal or entropy terms and no spin–orbit coupling. They hold for this slab and coverage, and the slab's size wasn't varied for this case."], "doubts": ["Some of these results are doubtful; see the notes after them."], "reacting_bonds": {"site_and_mechanism": "the two bonded atoms swap places directly, with no adatom or vacancy to help"}, "outcome": "7 saddles were found on the path.", "values": [{"quantity": "barrier", "definition": "The energy of saddle 6 less that of the surface before the step. It's the path's largest rise from a minimum to a later saddle. In rev-vdW-DF2 and RPBE, another of the path's saddles or minima gives a larger value, which is the one given.", "eV": {"r²SCAN+rVV10": 1.24, "HSE06-D3(BJ)": 1.51, "rev-vdW-DF2": 0.94, "RPBE": 1.01}, "agreement": "The slab's 3 methods with dispersion span 0.57 eV, or 46% of r²SCAN+rVV10's value.", "zero_point_term_to_add_eV": {"r²SCAN+rVV10": -0.02}}, {"quantity": "reverse barrier", "definition": "The energy of saddle 6 less that of the path's end. It's the largest such rise on the way back from the path's end. In rev-vdW-DF2 and RPBE, another of the path's saddles or minima gives a larger value, which is the one given.", "eV": {"r²SCAN+rVV10": 1.88, "HSE06-D3(BJ)": 2.04, "rev-vdW-DF2": 1.45, "RPBE": 1.52}, "agreement": "The slab's 3 methods with dispersion span 0.59 eV, or 31% of r²SCAN+rVV10's value.", "zero_point_term_to_add_eV": {"r²SCAN+rVV10": -0.03}}, {"quantity": "reaction energy", "definition": "The energy of the path's end less that of the surface before the step. It's negative where the step releases energy. The product is the minimum in which this path ends, and may not be the lowest.", "eV": {"r²SCAN+rVV10": -0.64, "HSE06-D3(BJ)": -0.54, "rev-vdW-DF2": -0.51, "RPBE": -0.51}, "agreement": "The slab's 3 methods with dispersion agree on the sign, and span 0.13 eV, or 20% of r²SCAN+rVV10's value. RPBE, without dispersion, has the same sign as r²SCAN+rVV10.", "zero_point_term_to_add_eV": {"r²SCAN+rVV10": 0.01}}], "rate_constants": {"about": "log₁₀ of rates in s⁻¹ over one saddle at one site, by harmonic transition-state theory. Each takes its method's energies, and r²SCAN+rVV10's quantum vibrations of the atoms that the zero-point terms cover, with those under 50 cm⁻¹ raised to that. The spread is that of the methods with dispersion. It isn't the whole error, since tunnelling, other paths, anharmonic motion and the other atoms' entropy are left out. None is given where a barrier is too low for the theory, or from a molecule that the method binds by under 3kT. They haven't been checked against measurements, and aren't rates of growth or etching.", "tables": [{"of": "From the surface before the step over saddle 6. In rev-vdW-DF2 and RPBE another saddle or minimum gives a larger rise, so there the step is probably slower.", "rates": [{"celsius": 300, "log10_per_second": {"r²SCAN+rVV10": 2.5, "HSE06-D3(BJ)": 0.2, "rev-vdW-DF2": 6.0, "RPBE": 6.5}, "spread_in_decades": 5.8}, {"celsius": 400, "log10_per_second": {"r²SCAN+rVV10": 4.1, "HSE06-D3(BJ)": 2.2, "rev-vdW-DF2": 7.1, "RPBE": 7.5}, "spread_in_decades": 4.9}, {"celsius": 500, "log10_per_second": {"r²SCAN+rVV10": 5.3, "HSE06-D3(BJ)": 3.6, "rev-vdW-DF2": 7.9, "RPBE": 8.3}, "spread_in_decades": 4.3}]}, {"of": "Backwards from the path's end over saddle 6. In rev-vdW-DF2 and RPBE another saddle or minimum gives a larger rise, so there the step is probably slower.", "rates": [{"celsius": 300, "log10_per_second": {"r²SCAN+rVV10": -2.8, "HSE06-D3(BJ)": -4.2, "rev-vdW-DF2": 1.8, "RPBE": 2.3}, "spread_in_decades": 6.0}, {"celsius": 400, "log10_per_second": {"r²SCAN+rVV10": -0.4, "HSE06-D3(BJ)": -1.6, "rev-vdW-DF2": 3.6, "RPBE": 4.0}, "spread_in_decades": 5.2}, {"celsius": 500, "log10_per_second": {"r²SCAN+rVV10": 1.5, "HSE06-D3(BJ)": 0.4, "rev-vdW-DF2": 4.9, "RPBE": 5.2}, "spread_in_decades": 4.5}]}]}, "notes": ["The search met a form of the surface 0.09 eV below the one that it began from, and energies count from the lower. A state that doesn't share that form may be too high by about as much.", "HSE06-D3(BJ)'s values are less sure, since the program warned of saddle 6 (gap may close)."], "states": {"about": "All of these are r²SCAN+rVV10's, unless a key names another method. An atom's number is its place in the cell, and a bonded neighbour is any atom within about 1.3 times the sum of the covalent radii, which at a saddle can be a mere contact. Energies count from the surface before the step, with any arriving gas far away. An imaginary wavenumber is from DFT's curvature along a direction that the optimiser's model gave, so its size is a lower limit. Bader's charges are left out where their basins were doubtful, and on a slab with covalent bonds between like atoms, where their signs can mislead. Löwdin's are on another scale, and are too positive by the electrons that their orbitals miss, as their mean shows. Atoms' moments are Hirshfeld's. A slab's gap and edges are those of the whole thin slab at its k-points, surface states and underside included, so they aren't the material's own. Those points omit Γ, so they can overstate even the slab's gap, and serve only to compare states. The dipole is the whole cell's, and is positive where its positive end is on top.", "in_order": [{"state": "the surface before the step", "is": "a minimum", "energy_eV": 0.0, "bonded_neighbours_Å": {"Ge11": "Ge27 2.48, Ge12 2.60, Sb23 2.65", "Sb23": "Ge39 2.63, Ge11 2.65, Ge38 2.66, Ge7 2.72"}, "loewdin_charges_e": {"Ge11": -0.03, "Sb23": 0.35, "mean of all atoms": 0.03}, "moments_muB": {"cell": 1.0, "Ge11": 0.55}, "gap_eV": {"r²SCAN+rVV10": 0.5, "HSE06-D3(BJ)": 0.82}, "band_edges_from_the_vacuum_eV": {"r²SCAN+rVV10": {"highest_filled": -4.93, "lowest_empty": -4.43}, "HSE06-D3(BJ)": {"highest_filled": -5.0, "lowest_empty": -4.18}}, "dipole_e_Å": -0.17}, {"state": "the path's start", "is": "a minimum", "energy_eV": 0.0, "bonded_neighbours_Å": {"Ge11": "Ge27 2.48, Ge12 2.60, Sb23 2.65", "Sb23": "Ge39 2.63, Ge11 2.65, Ge38 2.66, Ge7 2.72"}, "loewdin_charges_e": {"Ge11": -0.03, "Sb23": 0.35, "mean of all atoms": 0.03}, "moments_muB": {"cell": 1.0, "Ge11": 0.55}, "gap_eV": {"r²SCAN+rVV10": 0.5, "HSE06-D3(BJ)": 0.82}, "dipole_e_Å": -0.17}, {"state": "saddle 1", "is": "a saddle", "energy_eV": 0.53, "imaginary_wavenumber_per_cm": 106, "bonded_neighbours_Å": {"Ge11": "Ge27 2.48, Ge12 2.61, Sb23 2.65", "Sb23": "Ge7 2.63, Ge39 2.65, Ge11 2.65, Ge38 2.68"}, "loewdin_charges_e": {"Ge11": -0.01, "Sb23": 0.34, "mean of all atoms": 0.03}, "moments_muB": {"cell": 1.0, "Ge11": 0.52, "Ge7": -0.36, "Ge8": 0.31}, "gap_eV": {"r²SCAN+rVV10": 0.51, "HSE06-D3(BJ)": 0.8}, "dipole_e_Å": -0.19}, {"state": "intermediate 1", "is": "a minimum", "energy_eV": 0.4}, {"state": "saddle 2", "is": "a saddle", "energy_eV": 0.88, "imaginary_wavenumber_per_cm": 86, "bonded_neighbours_Å": {"Ge11": "Ge27 2.46, Ge12 2.50, Ge39 2.98, Sb23 2.62", "Sb23": "Ge11 2.62, Ge7 2.63, Ge38 2.70, Ge39 3.13"}, "loewdin_charges_e": {"Ge11": 0.07, "Sb23": 0.24, "mean of all atoms": 0.03}, "moments_muB": {"cell": 1.0, "Ge11": 0.2, "Sb23": 0.12}, "gap_eV": {"r²SCAN+rVV10": 0.12, "HSE06-D3(BJ)": 0.31}, "dipole_e_Å": -0.19, "other_bonds_since_the_reactants": "Ge11–Ge39 formed"}, {"state": "intermediate 2", "is": "a minimum", "energy_eV": 0.46, "other_bonds_since_the_reactants": "Ge7–Ge39 formed, and Sb23–Ge39 parted"}, {"state": "saddle 3", "is": "a saddle", "energy_eV": 0.49, "imaginary_wavenumber_per_cm": 16, "bonded_neighbours_Å": {"Ge11": "Ge27 2.50, Ge12 2.53, Ge39 2.71, Sb23 2.65", "Sb23": "Ge7 2.64, Ge11 2.65, Ge38 2.73"}, "loewdin_charges_e": {"Ge11": 0.06, "Sb23": 0.2, "mean of all atoms": 0.03}, "moments_muB": {"cell": 1.0, "Ge8": 0.25, "Ge12": 0.21}, "gap_eV": {"r²SCAN+rVV10": 0.3, "HSE06-D3(BJ)": 0.54}, "dipole_e_Å": -0.08, "other_bonds_since_the_reactants": "Ge7–Ge39 and Ge11–Ge39 formed, and Sb23–Ge39 parted"}, {"state": "intermediate 3", "is": "a minimum", "energy_eV": 0.49, "other_bonds_since_the_reactants": "Ge11–Ge39 formed, and Sb23–Ge39 parted"}, {"state": "saddle 4", "is": "a saddle", "energy_eV": 1.21, "imaginary_wavenumber_per_cm": 73, "bonded_neighbours_Å": {"Ge11": "Ge39 2.55, Ge27 2.60, Ge38 2.75, Ge12 2.90, Sb23 2.62", "Sb23": "Ge7 2.58, Ge11 2.62, Ge38 3.22"}, "loewdin_charges_e": {"Ge11": 0.0, "Sb23": 0.17, "mean of all atoms": 0.03}, "moments_muB": {"cell": 1.0, "Sb23": 0.42, "Ge7": 0.14}, "gap_eV": {"r²SCAN+rVV10": 0.42, "HSE06-D3(BJ)": 0.63}, "dipole_e_Å": -0.07, "other_bonds_since_the_reactants": "Ge11–Ge38 and Ge11–Ge39 formed, and Sb23–Ge39 parted"}, {"state": "intermediate 4", "is": "a minimum", "energy_eV": 1.06, "other_bonds_since_the_reactants": "Ge11–Ge38 and Ge11–Ge39 formed, and Ge11–Ge12, Sb23–Ge38 and Sb23–Ge39 parted"}, {"state": "saddle 5", "is": "a saddle", "energy_eV": 1.08, "imaginary_wavenumber_per_cm": 24, "bonded_neighbours_Å": {"Ge11": "Ge38 2.53, Ge39 2.54, Ge27 2.65, Sb23 2.63", "Sb23": "Ge7 2.60, Ge11 2.63, Ge12 3.23"}, "loewdin_charges_e": {"Ge11": 0.0, "Sb23": 0.14, "mean of all atoms": 0.03}, "moments_muB": {"cell": 1.0, "Sb23": 0.49}, "gap_eV": {"r²SCAN+rVV10": 0.43, "HSE06-D3(BJ)": 0.71}, "dipole_e_Å": -0.05, "other_bonds_since_the_reactants": "Ge11–Ge38, Ge11–Ge39 and Ge12–Sb23 formed, and Ge11–Ge12, Sb23–Ge38 and Sb23–Ge39 parted"}, {"state": "intermediate 5", "is": "a minimum", "energy_eV": 0.82, "other_bonds_since_the_reactants": "Ge11–Ge38, Ge11–Ge39 and Ge12–Sb23 formed, and Ge11–Ge12, Sb23–Ge38 and Sb23–Ge39 parted"}, {"state": "saddle 6", "is": "a saddle", "energy_eV": 1.24, "imaginary_wavenumber_per_cm": 63, "bonded_neighbours_Å": {"Ge11": "Ge39 2.46, Ge38 2.49, Ge7 2.96, Sb23 2.62", "Sb23": "Ge11 2.62, Ge7 2.71, Ge12 2.85"}, "loewdin_charges_e": {"Ge11": -0.01, "Sb23": 0.17, "mean of all atoms": 0.03}, "moments_muB": {"cell": 1.0, "Ge11": 0.15, "Ge27": 0.14}, "gap_eV": {"r²SCAN+rVV10": 0.26, "HSE06-D3(BJ)": 0.45}, "dipole_e_Å": -0.18, "other_bonds_since_the_reactants": "Ge7–Ge11, Ge11–Ge38, Ge11–Ge39 and Ge12–Sb23 formed, and Ge11–Ge12, Ge11–Ge27, Sb23–Ge38 and Sb23–Ge39 parted"}, {"state": "intermediate 6", "is": "a minimum", "energy_eV": -0.51, "bonded_neighbours_Å": {"Ge11": "Ge39 2.46, Ge7 2.46, Ge38 2.47, Sb23 2.63", "Sb23": "Ge11 2.63, Ge27 2.66, Ge12 2.83"}, "loewdin_charges_e": {"Ge11": 0.0, "Sb23": 0.12, "mean of all atoms": 0.03}, "moments_muB": {"cell": 1.0, "Ge7": 0.44}, "gap_eV": {"r²SCAN+rVV10": 0.46, "HSE06-D3(BJ)": 0.73}, "dipole_e_Å": -0.15, "other_bonds_since_the_reactants": "Ge7–Ge11, Ge11–Ge38, Ge11–Ge39, Ge12–Sb23 and Sb23–Ge27 formed, and Ge7–Sb23, Ge11–Ge12, Ge11–Ge27, Sb23–Ge38 and Sb23–Ge39 parted"}, {"state": "saddle 7", "is": "a saddle", "energy_eV": -0.46, "imaginary_wavenumber_per_cm": 121, "bonded_neighbours_Å": {"Ge11": "Ge39 2.45, Ge38 2.47, Ge7 2.49, Sb23 2.64", "Sb23": "Ge11 2.64, Ge27 2.65, Ge12 2.82"}, "loewdin_charges_e": {"Ge11": 0.0, "Sb23": 0.14, "mean of all atoms": 0.03}, "moments_muB": {"cell": 1.0, "Ge7": 0.24, "Ge12": 0.21}, "gap_eV": {"r²SCAN+rVV10": 0.24, "HSE06-D3(BJ)": 0.38}, "dipole_e_Å": -0.16, "other_bonds_since_the_reactants": "Ge7–Ge11, Ge11–Ge38, Ge11–Ge39, Ge12–Sb23 and Sb23–Ge27 formed, and Ge7–Sb23, Ge11–Ge12, Ge11–Ge27, Sb23–Ge38 and Sb23–Ge39 parted"}, {"state": "the path's end", "is": "a minimum", "energy_eV": -0.64, "bonded_neighbours_Å": {"Ge11": "Ge39 2.44, Ge38 2.48, Ge7 2.52, Sb23 2.67", "Sb23": "Ge11 2.67, Ge27 2.67, Ge12 2.72"}, "loewdin_charges_e": {"Ge11": -0.01, "Sb23": 0.15, "mean of all atoms": 0.03}, "moments_muB": {"cell": 1.0, "Ge12": 0.52}, "gap_eV": {"r²SCAN+rVV10": 0.67, "HSE06-D3(BJ)": 0.99}, "dipole_e_Å": -0.13, "other_bonds_since_the_reactants": "Ge7–Ge11, Ge11–Ge38, Ge11–Ge39, Ge12–Sb23 and Sb23–Ge27 formed, and Ge7–Sb23, Ge11–Ge12, Ge11–Ge27, Sb23–Ge38 and Sb23–Ge39 parted"}]}, "structures": {"about": "Positions in Å of the reacting groups and the atoms that hold them, with the vacuum along +z. The slab is periodic in its plane, so two bonded atoms may be printed a cell apart. The minima and saddles are r²SCAN+rVV10's.", "the path's start": "Ge7 8.69 3.88 15.82; Ge11 8.89 8.16 15.46; Ge12 11.46 8.00 15.83; Sb23 8.07 5.97 14.21; Ge27 8.11 10.11 14.15; Ge38 5.87 6.01 12.72; Ge39 10.07 6.01 12.50", "saddle 1": "Ge7 9.11 3.88 15.17; Ge11 8.95 8.21 15.55; Ge12 11.54 8.03 15.84; Sb23 8.07 6.10 14.21; Ge27 8.13 10.10 14.15; Ge38 5.86 6.00 12.71; Ge39 10.11 6.03 12.52", "saddle 2": "Ge7 9.31 3.72 15.00; Ge11 9.18 7.94 14.86; Ge12 11.51 7.97 15.76; Sb23 7.71 5.79 14.69; Ge27 8.15 10.03 14.06; Ge38 5.88 5.97 12.71; Ge39 10.07 6.13 12.67", "saddle 3": "Ge7 8.94 4.23 14.74; Ge11 8.93 7.67 14.66; Ge12 11.28 7.95 15.57; Sb23 7.04 5.95 15.37; Ge27 8.13 9.96 14.04; Ge38 5.93 5.98 12.88; Ge39 10.01 6.09 12.73", "saddle 4": "Ge7 9.01 3.93 15.09; Ge11 8.25 7.20 14.16; Ge12 10.87 7.84 15.19; Sb23 7.14 5.54 15.86; Ge27 8.04 9.78 13.99; Ge38 6.07 6.10 12.88; Ge39 10.01 6.14 12.66", "saddle 5": "Ge7 9.21 3.99 15.26; Ge11 8.03 7.02 14.02; Ge12 10.87 7.75 15.30; Sb23 8.33 6.12 16.47; Ge27 8.03 9.67 13.99; Ge38 6.00 6.13 12.79; Ge39 9.99 6.15 12.67", "saddle 6": "Ge7 9.40 4.32 15.23; Ge11 8.14 6.65 13.90; Ge12 11.62 7.65 15.92; Sb23 8.97 6.74 16.39; Ge27 8.05 10.16 13.93; Ge38 5.99 6.05 12.79; Ge39 10.09 6.05 12.52", "saddle 7": "Ge7 8.68 4.02 15.44; Ge11 8.08 6.02 14.09; Ge12 11.34 8.02 15.68; Sb23 8.52 8.03 15.74; Ge27 8.10 10.08 14.12; Ge38 5.98 6.00 12.78; Ge39 10.00 6.01 12.56", "the path's end": "Ge7 8.57 4.01 15.72; Ge11 8.11 5.91 14.12; Ge12 11.20 7.99 15.38; Sb23 8.50 8.00 15.73; Ge27 8.11 10.09 14.12; Ge38 6.01 6.00 12.80; Ge39 9.96 6.02 12.53"}, "notes_on_the_results": {"doubts": ["In at least one state a bare dimer is flat, with opposed spins, where the clean face's are buckled. "]}, "run_times": ["a run of our DFT code that needed more memory, 13 runs (144 atoms): 502 to 3,060 s each on 16 vCPUs (AMD EPYC, Intel Xeon).", "r²SCAN+rVV10 relaxation in our DFT code, with the learned potential PET-MAD choosing the steps, 5 runs (144 atoms): 380 to 1,157 s each on 32 vCPUs (AMD EPYC).", "r²SCAN+rVV10 single point in our DFT code, with a search for lower electronic states, 20 runs (144 atoms): 405 to 1,109 s each on 16 vCPUs (AMD EPYC, Intel Xeon).", "search for the step's paths with the learned potential PET-MAD and D3(BJ) (144 atoms): 3,337 s on 16 vCPUs (Intel Xeon).", "r²SCAN+rVV10 search for saddles and their ends in our DFT code, with the learned potential PET-MAD choosing the steps (144 atoms): 17,189 s on 32 vCPUs (AMD EPYC).", "rev-vdW-DF2 single point in our DFT code, with a search for lower electronic states (144 atoms): 355 s on 16 vCPUs (Intel Xeon).", "RPBE single point in our DFT code, with a search for lower electronic states (144 atoms): 327 s on 16 vCPUs (AMD EPYC).", "HSE06-D3(BJ) single point in our DFT code, with a search for lower electronic states (144 atoms): 45 s on one H200.", "rev-vdW-DF2 single points on 10 structures in our DFT code, with a search for lower electronic states (144 atoms): 3,277 s on 16 vCPUs (AMD EPYC).", "RPBE single points on 10 structures in our DFT code, with a search for lower electronic states (144 atoms): 3,552 s on 16 vCPUs (AMD EPYC).", "HSE06-D3(BJ) single points on 10 structures in our DFT code, with a search for lower electronic states (144 atoms): 371 s on one H200.", "r²SCAN+rVV10 force constants by finite differences in our DFT code, 4 runs (144 atoms): 2,782 to 6,363 s each on 16 vCPUs (AMD EPYC, Intel Xeon).", "r²SCAN+rVV10 force constants by finite differences in our DFT code, 7 runs (144 atoms): 1,179 to 1,707 s each on 32 vCPUs (AMD EPYC)."]}